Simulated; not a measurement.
{"formula": "Cs2WBr4F2", "space_group": "I4/mmm", "property": "refractive index and optical absorption", "method": {"name": "r²SCAN+U+rVV10 by independent particles, moved to HSE06's gap, without excitons, local fields, phonons or spin–orbit coupling", "program": "dft", "known_error": "In our tests on 54 crystals with direct gaps over 1.2 eV, it missed the refractive index measured below the gap by 3% on average, while Abbe numbers were about a quarter too high, and absorption near the edge was often only half the measured."}, "notes": ["If p, d or f levels of W form a band edge, spin–orbit coupling mixes them, which can brighten a weak or forbidden transition, though not one that parity forbids, and can shrink the spread between polarisations.", "The onsets share the error of HSE06's gap. We have no test on such crystals, and in our tests on other compounds of early transition metals HSE06 was usually wider than the measured gap, mostly an edge of absorption, by 0.4 to 1.0 eV.", "Coordinates of k are in the reciprocal axes of the conventional cell.", "The remaining notes are on the crystal's structure and ground state.", "In our tests on five chlorides and bromides, the gap in r²SCAN with a U was up to 1.5 eV too narrow. We have tested no fluoride, whose gap may be several eV too narrow."], "caution": "Some of these results are doubtful; see the notes after them.", "values": {"refractive_index_at_long_wavelengths": 1.83, "electronic_permittivity": 3.36, "refractive_index_at_589_nm": 1.89, "refractive_index_at_589_nm_by_polarisation": {"across c": 1.94, "along c": 1.78}, "birefringence_at_long_wavelengths": 0.124, "birefringence_at_589_nm": 0.157, "abbe_number": null, "onset_of_direct_absorption_at_1_per_μm_eV": 3.71, "onset_above_band_gap_eV": 1.93, "onset_of_direct_absorption_at_10_per_μm_eV": 3.88, "direct_absorption_at_589_nm_per_μm": 0.059, "efficiency_of_an_ideal_solar_cell_0.5_μm_thick_by_direct_absorption_percent": 1.0}, "structure": {"cell": {"a": 7.732, "c": 9.679}, "sites": [["Cs", "4d", 0, 0.5, 0.25], ["W", "2a", 0, 0, 0], ["Br", "8h", 0.2377, 0.2377, 0], ["F", "4e", 0, 0, 0.192]], "relaxed_in": "r²SCAN+U+rVV10 (U = 3 eV on W)", "starting_structure": "a calculated one, made by putting other elements into a structure from the Materials Project or the Crystallography Open Database and relaxing it with the learned potential PET-OMat"}, "ground_state": {"method": "r²SCAN+U+rVV10", "program": "dft", "energy_above_hull_meV_per_atom": 67, "magnetic_order": "none"}, "notes_on_the_results": {"notes": ["Every transition is moved down by 0.41 eV, which makes the least direct gap 1.79 eV, as in HSE06. That is also its band gap.", "The transition across r²SCAN+U+rVV10's least direct gap, at the zone-boundary point k = (0.5, 0.5, 0), is forbidden or nearly so: its Kane energy 2|p|²/m is under 0.01 eV. No transition at that point up to 3.0 eV higher has a mean Kane energy of 1 eV.", "Direct absorption that is under 1 per μm, but can still matter in a thick piece, begins at the least direct gap of 1.79 eV.", "Some polarisation reaches 1 per μm at 3.64 eV, and at 3.84 eV all of them do, a spread of 0.21 eV. By axis, it is first reached at 3.71 eV across c and 3.64 eV along c. In between, the strongest absorption falls back to 0.97 per μm, at 3.71 eV.", "Up to 9 eV, the mean ε₂, smoothed by 0.1 eV, has peaks of 1.7 at 4.0 eV, 2.6 at 5.9 eV and 5.6 at 7.5 eV.", "Light of 589 nm lies above the direct gap, so the index there is the real part of a complex one, which we haven't tested and which can change fast with the wavelength. The mean index rises by 0.0433 from 656 to 486 nm, for an Abbe number of 20.5, which doesn't count, since the crystal absorbs at or near those wavelengths.", "Sunlight (AM1.5G) offers 20.0 mA/cm² above the band gap of 1.79 eV, of which a film 500 nm thick on a mirror, with no reflection at its front, absorbs 0.8. With only the radiative loss of a perfect absorber with that gap, a film's efficiency would be 1.0%."]}, "run_times": {"this_property": ["HSE06 single point with band energies (9 atoms, 45 k-points, bands at 4 k-points): 21 s on 16 vCPUs (Intel Xeon).", "r²SCAN+U+rVV10 single point with independent-particle optics (9 atoms, 5×5×5 k-mesh, 93 bands, k·p interpolation between the k-points): 51 s on 4 vCPUs (Intel Xeon).", "r²SCAN+U+rVV10 single point with independent-particle optics (9 atoms, 5×5×5 k-mesh, 1 k-point for the optics, 23 empty bands): 31 s on 4 vCPUs (Intel Xeon).", "Together these used 11 vCPU-minutes."]}}